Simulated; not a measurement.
{"formula": "InAlF6", "space_group": "R-3", "property": "spin–orbit splittings at the band edges", "method": {"name": "r²SCAN with spin–orbit coupling", "program": "dft", "known_error": "In our tests on 11 semiconductors with no atom heavier than tellurium, r²SCAN's split-off energies were typically 5% under the measured ones (in Carrier and Wei, arXiv:cond-mat/0403409), while its gaps are usually too narrow, and its spin splittings have had only one test against measurement (Sakano et al., arXiv:1205.3005)."}, "notes": ["The bands, and so the gap, were made self-consistent with spin–orbit coupling, with no atom moved.", "The crystal has an inversion, which with time reversal keeps every level twofold, so no band's spins are split.", "Coordinates of k are in the reciprocal axes of the conventional cell.", "The remaining notes are on the crystal's structure and ground state.", "The gap of a halide in r²SCAN is typically 25 to 35% too narrow, by our tests."], "structure": {"cell": {"a": 5.067, "c": 13.488}, "sites": [["In", "3a", 0, 0, 0], ["Al", "3b", 0, 0, 0.5], ["F", "18f", 0.027, 0.3944, 0.2441]], "relaxed_in": "r²SCAN", "starting_structure": "a calculated one from the Alexandria database"}, "values": {"r²SCAN_gap_without_the_coupling_eV": 6.28, "r²SCAN_gap_with_the_coupling_eV": 6.28, "valence_top_at": "zone-boundary point k = (0, 0.5, 1)", "conduction_bottom_at": "Γ", "valence_spin_splitting_meV": 0, "valence_spin_splitting_coefficient_α_eV_Å": 0, "conduction_spin_splitting_meV": 0, "conduction_spin_splitting_coefficient_α_eV_Å": 0}, "ground_state": {"method": "r²SCAN", "program": "dft", "energy_above_hull_meV_per_atom": 0, "magnetic_order": "none"}, "notes_on_the_results": {"notes": ["Without the coupling, neither edge is a threefold level that lies clear of the other bands, so no split-off energy is given."]}, "run_times": {"this_property": ["r²SCAN+SOC single point with band energies (8 atoms, 98 k-points, with a search for the band edges over many further k-points): 7 s on 16 vCPUs (AMD EPYC)."]}}